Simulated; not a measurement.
{"material": "amorphous Mg₁O₀.₆₁N₀.₂₆ on InGaAs₂", "family": "amorphous insulators on silicon, germanium and other cubic channels", "design": {"channel": "InGaAs2", "host": "Mg", "guest": null, "share": 0.4, "nitrogen": 0.3}, "what": "band alignment of amorphous Mg₁O₀.₆₁N₀.₂₆ and InGaAs₂(001), as the mean of 10 stacks", "method": "A stack is periodic, with two abrupt interfaces on InGaAs₂(001), and has no native oxide, interlayer, hydrogen or fixed charge. Both of the channel's faces end in Ga and In. The insulator has just enough extra anions to take the electrons of the faces' cut bonds. The channel is an unstrained, ordered cell of eight atoms, and not a random alloy. The insulator was melted and quenched between the faces by the learned potential PET-MAD, with every mass set to 25 u, under restraints that keep the channel whole, its back bonds free of anions, the anions apart and the film unpolarised. Then r²SCAN relaxed it for up to about eight steps at one k-point, with the channel's inner planes held, and lined up the two sides by the potentials at their atoms. The insulator's edges are medians over 6 cells of the glass alone, which PET-MAD quenched and r²SCAN relaxed. They are from PBE0 with 1/ε∞ of exact exchange, in one snapshot of PET-MAD's zero-point and 300 K vibrations. The channel's edges are HSE06's at r²SCAN's lattice, with the valence edge raised as spin–orbit coupling raises r²SCAN's. The code is our DFT code, but for the channel's lattice and spin–orbit shift and the glass's ε∞, which are VASP's. The optical permittivity is from r²SCAN in VASP.", "check_against_measurements": {"summary": "This method failed its check, against internal photoemission from one group on 12 channels and photoemission from seven groups on silicon. Between channels, a change in the insulator's conduction edge over the channel's valence edge was 0.68 eV off (root mean square), where 0.5 was allowed and predicting no change gives 0.70. A change of insulator was 0.69 eV off for electrons, against 0.64, and 0.87 for holes, against 0.92. Without silica, both were about twice as far off as predicting no change. Against internal photoemission, the conduction edges of insulators other than silica lay 0.5 eV too low on silicon, on average, and 0.5 eV too high on germanium. Barriers for holes were 0.7 eV too high on average, and Al₂O₃'s and HfO₂'s on silicon 0.9 to 2.3 eV too high. Nine of the alloy channels weren't compared, SiGe among them. The channel's gap, which the barrier for electrons subtracts, is unchecked, as are the density, the permittivity and the bonds.", "properties": {}}, "caveats": ["The potential feels no long-range field, and it sets where the ions near the interface end up, and so the interface's dipole. Melting eight pairs again in r²SCAN moved their mean barriers by up to 0.7 eV, and the standard errors leave that out.", "A stack has a gap if r²SCAN gives it over 0.3 eV at its one k-point. The others are averaged in, and the mean is unsound if they are the majority.", "By our own rule, a cell is partly crystallised if its cations' strongest Bragg peak is over half a perfect crystal's. Glassy ones have 0.15 to 0.4 of it, and some lie between.", "The hybrid's gaps of these glasses can miss those of real films by about 2 eV either way. Silica's is 9.9 eV against a measured 8.9 (Afanas'ev and Stesmans, 2000)."], "percent_of_stacks_with_a_gap": 80.0, "channel_gap_ev": 0.52, "values": {"electron_barrier_ev": 1.502, "hole_barrier_ev": 1.232, "insulator_gap_ev": 3.254, "density_g_cm3": 2.766, "optical_permittivity": 3.708}, "standard_errors_of_sampling": {"electron_barrier_ev": 0.089, "hole_barrier_ev": 0.072, "insulator_gap_ev": 0.13, "density_g_cm3": 0.023, "optical_permittivity": 0.009}, "standard_deviation_between_stacks_ev": 0.138, "with_the_glass_edges_from": {"r2scan": {"electron_barrier_ev": 1.184, "hole_barrier_ev": 0.187}, "hse06": {"electron_barrier_ev": 1.22, "hole_barrier_ev": 0.811}, "dielectric_dependent_pbe0_at_rest": {"electron_barrier_ev": 1.587, "hole_barrier_ev": 1.296}}, "partly_crystallised_but_counted_with_the_rest": {"stacks": "0 of 10", "cells_of_the_glass": "0 of 6"}, "definitions": "The barrier for holes is the channel's valence edge less the insulator's, and that for electrons is the insulator's conduction edge less the channel's. By our own rule, the glass's valence edge passes over one filled level for every 20 anions, which in oxides usually puts it 0.2 to 0.7 eV under the highest, and with nitrogen can put it further. Its conduction edge passes over up to as many empty levels that are spread over fewer than ten atoms.", "run_times": ["r²SCAN and HSE06 on the channel's crystal in our DFT code (8 atoms): 279 s on 16 vCPUs (AMD EPYC).", "melt, quench and vibrations of the glass with PET-MAD, 6 runs (140 atoms): 3,152 to 3,461 s each on 4 vCPUs (AMD EPYC).", "r²SCAN relaxation of the glass in our DFT code, 6 runs (140 atoms): 93 to 361 s each on 16 vCPUs (AMD EPYC).", "levels of the glass in our DFT code, once with HSE06 and twice with dielectric-dependent PBE0, 6 runs (140 atoms): 344 to 725 s each on 16 vCPUs (AMD EPYC, Intel Xeon).", "melt and quench of the insulator on the channel with PET-MAD, 10 runs (291 atoms): 701 to 1,598 s each on 16 vCPUs (AMD EPYC, Intel Xeon).", "r²SCAN relaxation of the stack in our DFT code, 10 runs (291 atoms): 402 to 1,300 s each on 16 vCPUs (Intel Xeon)."]}